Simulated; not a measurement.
{"formula": "VCrIrSi", "space_group": "F-43m", "property": "magnetic ground state among collinear orders", "method": {"name": "r²SCAN", "program": "dft", "known_error": "On metals of V to Ni other than oxides and halides in our tests, it told rightly whether a magnet has a net moment or is an antiferromagnet in 82 of 96, made strong magnets' net moments 14% too large on average, and gave moments to 13 of 22 that have no magnetic order. Its competing phases and elements may have used any of our builds. Put on one zero, their energies agreed within 0.13 meV per atom in nine of ten, but about one magnetic run in fifty ended in another state."}, "notes": ["The values leave out spin–orbit coupling.", "r²SCAN puts the magnetic metals Cr, Fe and Co too low in energy beside many of their compounds, so one that has been made can seem unstable, most of all where that element is among its competing phases."], "values": {"magnetic_order": "none", "kind_of_order_is_decided_in_this_method": true, "net_moment_μB_per_formula_unit": 0.0}, "structure": {"cell": {"a": 5.84}, "sites": [["V", "4a", 0, 0, 0], ["Cr", "4c", 0.25, 0.25, 0.25], ["Ir", "4d", 0.75, 0.75, 0.75], ["Si", "4b", 0.5, 0.5, 0.5]], "relaxed_in": "r²SCAN", "starting_structure": "a calculated one from the Open Quantum Materials Database"}, "ground_state": {"method": "r²SCAN", "program": "dft", "energy_above_hull_meV_per_atom": 126}, "notes_on_the_results": {"notes": ["No lower state came from starting with parallel or opposed spins."]}}